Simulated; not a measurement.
{"formula": "CsGdCdSe3", "space_group": "Cmcm", "property": "relaxed structure and ground state", "method": {"name": "revPBE", "program": "dft", "in_general": "The crystal is relaxed with density functional theory in a plane-wave PAW code, using revPBE, a GGA functional, with spin. DFT starts from a learned potential's guess (PET-MAD or PET-OMat) where that lies near the starting structure, and from the starting structure too where the guess goes far. A few collinear magnetic orders are tried wherever a moment survives, and the relaxation keeps the starting symmetry unless such an order lowers it. All this is at 0 K, for perfectly ordered crystals, without zero-point energy, spin–orbit coupling, a Hubbard U or long-range dispersion forces."}, "structure": {"cell": {"a": 4.398, "b": 16.79, "c": 11.446}, "sites": [["Cs", "4c", 0, 0.2553, 0.25], ["Gd", "4a", 0, 0, 0], ["Cd", "4c", 0, 0.5369, 0.25], ["Se", "4c", 0, 0.9407, 0.25], ["Se", "8f", 0, 0.3862, 0.549]], "relaxed_in": "revPBE", "starting_structure": "a measured one from the Crystallography Open Database", "before_relaxation": {"space_group": "Cmcm", "cell": {"a": 4.278, "b": 15.832, "c": 11.155}, "sites": [["Cs", "4c", 0, 0.2577, 0.25], ["Gd", "4a", 0, 0, 0], ["Cd", "4c", 0, 0.5417, 0.25], ["Se", "4c", 0, 0.9404, 0.25], ["Se", "8f", 0, 0.3786, 0.5471]]}}, "values": {"volume_Å3_per_atom": 35.22, "density_g_per_cm3": 5.03, "formation_energy_eV_per_atom": -1.357, "band_gap_eV": 1.4, "least_direct_gap_eV": 1.4, "magnetic_order": "antiferromagnetic", "net_spin_moment_μB_per_formula_unit": 0.0, "largest_atomic_spin_moment_μB": 6.89}, "measured": ["Measured at 153 K: a = 4.278 Å, b = 15.832 Å and c = 11.155 Å (Mitchell et al., Inorganic Chemistry, 2003; COD 4313792). The relaxed volume is 11.9% larger. In the measured cell, the relaxed fractional coordinates put every atom within 0.13 Å of its measured place."], "notes_on_the_results": {"notes": ["Relaxed CsGdCdSe₃: space group Cmcm, 12 atoms in the primitive cell, 35.22 Å³ per atom, 5.03 g/cm³", "Neighbours: Cs has 8 Se (2 at 3.81, 4 at 3.97 and 2 at 4.07 Å). Gd has 6 Se (4 at 2.97 and 2 at 3.03 Å) [GdSe₆ octahedron, angles 84 to 96°]. Cd has 4 Se (2 at 2.64 and 2 at 2.73 Å) [CdSe₄ tetrahedron, angles 107 to 121°]. Se1 has 2 Cd at 2.73 Å (107° apart), 2 Gd at 3.03 Å and 2 Cs at 3.81 Å. Se2 has 1 Cd at 2.64 Å, 2 Gd at 2.97 Å and 3 Cs (2 at 3.97 and 1 at 4.07 Å). The shortest Gd–Cd distance is 3.66 Å.", "Formation energy: −1.357 eV per atom, from bcc Cs (space group Im-3m), ferromagnetic hcp Gd (space group P6_3/mmc), hcp Cd (space group P6_3/mmc) and trigonal Se (space group P3_121).", "Magnetism: antiferromagnetic, with no net moment. Spins are opposed in all of the Gd–Gd pairs at 4.40 Å and in all at 5.72 Å. The spins form alternating (112) layers, 3.4 Å apart. The pairs that Se bridges at over 140° are Gd–Se–Gd at 5.72 Å (142°), all opposed. The moments within atomic spheres, whose radii are about 0.4 of each atom's shortest bond and so grow with it, are Gd ±6.89 μB.", "This is the lowest state found from nine collinear starts. On the structure relaxed from parallel spins, rougher runs with fewer k-points give the states these energies in meV per Gd, by the share of Gd–Gd pairs that are opposed: this order (all at 4.40 Å, all at 5.72 Å and half at 8.68 Å), −4.4; all at 4.40 Å, half at 5.72 Å and half at 8.68 Å, −3.8; all at 4.40 Å, none at 5.72 Å and half at 8.68 Å, −3.3; none at 4.40 Å, all at 5.72 Å and none at 8.68 Å, −1.2; parallel, 0. With the full k-points, and relaxed only where that promised a gain, this state lies 3.9 meV per Gd below parallel spins. This order promised next to none, so its structure is the one to which the parallel start relaxed. The list leaves out further states, from −1.2 up.", "Band gap (revPBE): 1.40 eV, direct. That is in the zone of the magnetic cell, which is twice as large as the crystal's primitive cell and folds its bands."]}, "run_times": {"this_calculation": ["revPBE single point, 13 runs (spin-polarised): from 9 s (12 atoms, 20 k-points, light settings) to 23 s (24 atoms, 12 k-points, light settings) on 4 vCPUs (AMD EPYC), summing to 3.4 min.", "revPBE relaxation, 2 runs (12 atoms, 24 k-points, spin-polarised): 28 s (4 steps) and 33 s (7 steps) on 4 vCPUs (AMD EPYC).", "revPBE relaxation, 3 runs (spin-polarised, 2 steps): from 11 s (12 atoms, 120 k-points) to 2.3 min (24 atoms, 72 k-points) on 16 vCPUs, summing to 3.2 min.", "revPBE single point with band energies, 2 runs (24 atoms, 72 k-points, spin-polarised): 47 s (bands at 54 k-points) and 50 s (bands at 38 k-points) on 16 vCPUs (AMD EPYC).", "Together these used 95 vCPU-minutes."]}}